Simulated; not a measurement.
{"step": "MoH2* → MoH* + H*", "face": "hexagonal MoSi₂(10-11)", "about": "Part of a network of reactions for the thermal atomic layer deposition of MoSi2 on itself. The slab was cut from the crystal at rev-vdW-DF2's lattice (a = 4.612, c = 6.600 Å), and is 6.8 Å thick, with its lowest 45% of atoms held and Si outermost. In rev-vdW-DF2 it had the lowest surface energy, by only 0.7%, of 24 endings of 6 low-index faces that aren't polar, each in its smallest cell, at chemical potentials midway between those of the film's equilibria with its two neighbouring solids. In rev-vdW-DF2's tests of this slab with Cl, CO and an adatom, a finer k-mesh than the energies' moved an energy of adsorption by up to 0.02 eV (1.5%), a wider cell (where the site was the same) by 0.02 eV (1.3%), and more held layers by 0.03 eV (2.0%), where the percentages are of those energies' mean size. The solid MoSi2 of a cycle's reactions is the usual form, against which this one's static energy is +0.028 eV an atom in rev-vdW-DF2. The film is taken to be this form of the crystal, though it may grow in another, or be amorphous.", "method": "Plane-wave PAW DFT in our DFT code. rev-vdW-DF2 made the structures and vibrations, from starts that learned potentials proposed, and r²SCAN+rVV10, optB88-vdW and RPBE are single points on those structures. optB88-vdW is close kin to rev-vdW-DF2, so their agreement shows little, and RPBE has no dispersion, so it binds large fragments too weakly. A star marks what is adsorbed. Each fragment is alone in its cell on a clean face, where a film that grows is crowded and rough. Energies are electronic, with no zero-point energy unless they say so. The slab is Mo18Si42, with its lowest 27 atoms held, in a cell of 1.07 nm² by 22.5 Å, with a dipole correction. Its k-mesh is 2×2 shifted for structures and 3×3 for energies, which are extrapolated from a Gaussian smearing of 0.2 eV. Each energy had a search for lower electronic states. rev-vdW-DF2's also tested for a magnet, and the other methods have spin only where it found one. Wavenumbers are with the slab held still, so by the reduced mass the stretch of a bond to one of its atoms is too low, by up to about half where that atom is much the lighter. Reactants and products are each at their lowest found, and apart, from runs that aren't among those timed here. Atoms count as bonded within 1.22 times the sum of their covalent radii plus 0.1 Å, and hollows of different stacking aren't told apart.", "search": "The learned potential PET-MAD began 18 scans and 40 guesses with the bonds half made, and refined the lowest, which it also tried at 24 other places. Another learned potential climbed from 32 copies of the lowest tops. A second search began from a low pose of MoH2* that DFT had relaxed, and DFT also tried pulling that apart. DFT tried 3 of the lowest paths, and a lower one may exist. Moves between sites and conformers are taken to be faster than the step. One calculator jumped between all these structures, which is the likely cause of any warning on its trajectory's energy.", "known_errors": ["Against 15 barriers of small molecules on Ru, Rh, Ir and NiAl, derived from measurements (three are those of functionals that match molecular beams, one of them RPBE), the mean absolute error was 0.41 eV (46% of the mean size) in rev-vdW-DF2, 0.50 (55%) in r²SCAN+rVV10, 0.35 (39%) in optB88-vdW and 0.16 (18%) in RPBE. On average rev-vdW-DF2 put the 7 from the gas 0.56 eV (77%) too low, the 5 splittings on the surface 0.29 eV (31%) too low and the 3 recombinations 0.28 eV (22%) too high. In rev-vdW-DF2, 29 differences between them of over 0.2 eV (0.87 on average) were 58% off, and 86% had the right sign. So rev-vdW-DF2 missed our pass mark (0.2 eV and 25%, with differences under 50% off and 85% right in sign). RPBE met it. Trends between faces are barely tested. No measured case had a halogen, a precursor or a large ligand, or was on Mo or a silicide.", "In all 26 whole reactions that were checked against tabulated enthalpies (of metal halides, carbonyls and RuO₄), all four methods put the way from the gaseous precursor to the film too far uphill, by a mean 1.6 to 1.9 eV a molecule (47% to 57% of the mean size). Their spread doesn't show this error, and how it's shared among the steps is unknown.", "A random 162 steps were searched again on PET-MAD alone, about three times as hard and from another seed. In rev-vdW-DF2 its top was over 0.1 eV lower (about 14% of a typical barrier) in 24, and that much higher in 11. Only 10 of the lower ones were converged saddles that lead to the products, and those were at most 0.5 eV lower.", "As a test of the program alone, VASP made r²SCAN+rVV10 single points on the same structures for 1099 steps of smaller fragments without spin. Its barriers differed from our DFT code's by a mean 0.004 eV (0.6% of their mean size), and by at most 0.03."], "outcome": "The top is a saddle that was converged on DFT's forces, with a negative curvature along its mode. DFT relaxations from its two sides gave the structures before and after it. Those could stop at 0.05 eV/Å, so either may be a shelf and no true minimum.", "top_above_the_reactants_eV": {"rev-vdW-DF2": 0.4, "r²SCAN+rVV10": 0.49, "optB88-vdW": 0.4, "RPBE": 0.28, "range": "0.21 eV, 54% of their mean size (0.09 eV without RPBE)"}, "reaction_energy_eV": {"rev-vdW-DF2": -0.03, "r²SCAN+rVV10": -0.01, "optB88-vdW": -0.07, "RPBE": -0.14, "range": "0.13 eV, of values near zero (0.06 eV without RPBE)", "signs": "too near zero to tell"}, "rates": {"about": "By transition-state theory, at kT/h over the highest in free energy of the top and the two sides, with no tunnelling, diffusion or count of equivalent paths. Where two fragments meet, a constant is per site, and is to be multiplied by both coverages. The adsorbate's atoms vibrate harmonically on a rigid slab, with imaginary modes and those under 50 cm⁻¹ raised to that, which understates the entropy of what is loosely bound.", "°C": [200, 300, 400], "forward": {"rev-vdW-DF2_zero_point_change_to_the_top_eV": -0.05, "rev-vdW-DF2_prefactor_over_the_top_at_300_°C_per_s": "1.4e+13", "log10_rate_constant_per_s": {"rev-vdW-DF2": [9.3, 10.1, 10.6], "r²SCAN+rVV10": [8.4, 9.3, 9.9], "optB88-vdW": [9.4, 10.1, 10.6], "RPBE": [10.7, 11.2, 11.5], "range": [2.3, 1.9, 1.6], "range_without_RPBE": [1.0, 0.8, 0.7]}}, "backward": {"rev-vdW-DF2_zero_point_change_to_the_top_eV": -0.05, "rev-vdW-DF2_prefactor_over_the_top_at_300_°C_per_s": "1.0e+13", "log10_rate_constant_per_s": {"rev-vdW-DF2": [9.0, 9.7, 10.3], "r²SCAN+rVV10": [8.2, 9.1, 9.8], "optB88-vdW": [8.5, 9.4, 10.0], "RPBE": [9.1, 9.8, 10.4], "range": [0.9, 0.7, 0.6], "range_without_RPBE": [0.8, 0.6, 0.5]}}}, "in_rev-vdW-DF2": {"apart": {"MoH2*": "Mo to 4 Mo and 3 Si; H to 1 Si; H to 1 Mo", "MoH*": "Mo to 1 Mo and 4 Si", "H*": "H to 1 Mo and 1 Si"}, "along_the_path": {"before": {"eV_against_the_top_on_the_structures_mesh": -0.19, "parting_Mo1–H2_Å": 1.86, "bonded": "Mo to 1 Mo and 4 Si; H to 1 Mo"}, "top": {"eV_against_the_top_on_the_structures_mesh": 0.0, "parting_Mo1–H2_Å": 2.57, "bonded": "Mo to 1 Mo and 3 Si; H to 1 Mo"}, "after": {"eV_against_the_top_on_the_structures_mesh": -0.01, "parting_Mo1–H2_Å": 2.82, "bonded": "Mo to 1 Mo and 4 Si; H to 1 Mo and 1 Si"}}, "at_the_top": {"bonds_to_the_slab_Å": {"Mo1–Si(s)": [2.35, 2.41, 2.45], "Mo1–Mo(s)": [2.57], "H2–Mo(s)": [1.79]}, "own_bonds_Å": {"Mo1–H3": 1.75}, "bader_charge_e": -0.26, "bader_charges_e": {"Mo1": 0.42, "H2": -0.3, "H3": -0.38}, "work_function_eV": {"clean": 5.07, "with_it": 5.12}, "d_band_centre_of_the_bonded_atoms_when_clean_eV": -0.1, "largest_move_of_a_slab_atom_Å": 0.41, "wavenumbers_cm-1": "435i 141 183 219 458 472 500 1543 1732", "structure_Å": "Mo1 0.00 0.00 0.81; H2 2.42 -0.78 0.47; H3 0.72 0.24 2.39; Mo(s) 1.62 -0.52 -1.12; Si(s) -0.30 1.30 -1.20; Si(s) -2.34 0.01 0.08; Si(s) -0.65 -2.14 0.09"}}, "doubts": ["Some of these results are doubtful; see the notes after them."], "notes_on_the_results": {"doubts": ["MoH2* moves an atom of the slab by 1.46 Å, so it doesn't simply lie on the face as that was cut.", "MoH2* has an atom of Mo sunk below the slab's outer ones, and lies 0.26 eV in rev-vdW-DF2 under its lowest pose without that. Sites under a face weren't sought, so another face's or fragment's may have been missed."]}, "run_times": ["a search for a fragment's poses with the learned potential PET-MAD (63 atoms): 327 s on 16 vCPUs (Intel Xeon).", "a search for a step's saddles with the learned potential PET-MAD, 2 runs (63 atoms): 641 to 995 s each on 16 vCPUs (AMD EPYC).", "rev-vdW-DF2 search for a saddle and its ends in our DFT code, with the learned potential PET-MAD choosing the steps, 3 runs (63 atoms): 277 to 1,926 s each on 16 vCPUs (AMD EPYC, Intel Xeon).", "rev-vdW-DF2 relaxation of a slab in our DFT code (60 atoms): 35 s on 16 vCPUs (Intel Xeon).", "rev-vdW-DF2 single point on a slab in our DFT code, with a search for lower electronic states, 3 runs (60 to 63 atoms): 17 to 294 s each on 16 vCPUs (AMD EPYC, Intel Xeon).", "r²SCAN+rVV10 single point on a slab in our DFT code, with a search for lower electronic states, 2 runs (60 to 63 atoms): 61 to 104 s each on 16 vCPUs (AMD EPYC).", "optB88-vdW single point on a slab in our DFT code, with a search for lower electronic states, 2 runs (60 to 63 atoms): 30 to 101 s each on 16 vCPUs (AMD EPYC, Intel Xeon).", "RPBE single point on a slab in our DFT code, with a search for lower electronic states, 2 runs (60 to 63 atoms): 28 to 34 s each on 16 vCPUs (AMD EPYC, Intel Xeon).", "searches for saddles and their ends with a learned potential, and not DFT (63 atoms): 32 s on one shared H100.", "rev-vdW-DF2 force constants of an adsorbate by finite differences in our DFT code (63 atoms): 257 s on 16 vCPUs (Intel Xeon)."]}